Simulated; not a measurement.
{"formula": "Sr(NO3)2", "space_group": "Fdd2", "property": "orbital make-up of the electronic states", "method": {"name": "r²SCAN, with Löwdin's projections of the states", "program": "our DFT code", "known_error": "In our tests on 61 crystals, our DFT code and VASP agreed within 0.05 eV on a centre and 1 point on a share nine times in ten, but another choice of orbitals often changes a share by 10 to 60% of itself, and typically moves a centre by 0.1 eV, or by 0.3 for an early metal's d and 0.7 for a metal's p."}, "notes": ["Our DFT code projects the states on free atoms' orbitals, made orthogonal by Löwdin's method, and our own script averages over energy, so counts and shares are approximate.", "A shell's centre is the mean energy of the middle 80% of its filled states, over all its element's atoms, and its marks are the means around their 10% and 90% points. Its count includes its share of the bonds, so a formally empty shell has one too.", "What a shell has below the lowest energy that is counted, as in the 2s bands of N, O and F, is left out, so its count can be short.", "Energies are from the valence-band top, and states are counted down to −12 eV. A shell may have gaps between its marks, so its centre is a mean and needn't be a level. Weight in a distant band can pull a mark far out, and the centre too.", "The shares of the highest filled and the lowest empty state are means over any states that are degenerate with them. Those within 0.3 eV can differ, since a flatter band nearby can outweigh that state.", "The rest of the states lies in shells that aren't named, such as most elements' outer s, or in no orbital, as between the atoms. Most metals' empty p shells aren't projected on, so their neighbours' counts and shares take in part of that weight.", "The empty d shell of Sr is projected on for the shares, and not for the counts.", "The d shell of Sr is wide enough to take in part of the neighbours' states, so its weight in the filled states can be too high.", "The remaining notes are on the crystal's structure and ground state.", "The gap in r²SCAN is typically 20 to 30% too narrow, by our tests."], "caution": "The crystal's structure or ground state is in some doubt; see the notes after the results.", "values": {"filled_shells": {"N 2p": {"electrons_per_atom": 1.8, "centre_eV": -7.61, "lower_mark_eV": -8.0, "upper_mark_eV": -7.1}, "O 2p": {"electrons_per_atom": 4.5, "centre_eV": -2.95, "lower_mark_eV": -8.1, "upper_mark_eV": -0.3}}, "shares_within_0.3_eV_of_the_valence_band_top_percent": {"O 2p": 98, "Sr 4d": 2, "the rest": 1}, "shares_within_0.3_eV_of_the_conduction_band_bottom_percent": {"O 2p": 51, "N 2p": 39, "Sr 4d": 7, "the rest": 3}, "shares_of_the_highest_filled_state_percent": {"O 2p": 99, "the rest": 1}, "shares_of_the_lowest_empty_state_percent": {"O 2p": 50, "N 2p": 39, "Sr 4d": 8, "the rest": 3}}, "structure": {"cell": {"a": 11.276, "b": 12.289, "c": 6.965}, "sites": [["Sr", "8a", 0, 0, 0], ["N", "16b", 0.0265, 0.215, 0.6307], ["O", "16b", 0.0186, 0.3642, 0.2162], ["O", "16b", 0.0352, 0.1994, 0.1182], ["O", "16b", 0.1235, 0.4601, 0.8096]], "relaxed_in": "r²SCAN", "starting_structure": "a calculated one from the Alexandria database"}, "ground_state": {"method": "r²SCAN", "program": "our DFT code", "energy_above_hull_meV_per_atom": 29, "magnetic_order": "none"}, "notes_on_the_results": {"notes": ["The remaining notes are on the crystal's structure and ground state.", "The crystal lies 29 meV per atom above another structure of this formula, a measured one (COD 9011344) in space group Pa-3."]}, "run_times": {"this_property": ["Our DFT code, r²SCAN single point with density of states, 2 runs (18 atoms, 5×5×5 k-mesh, 11×11×11 k-mesh for the density of states): 36 to 42 s each on 16 vCPUs (AMD EPYC).", "Of these, the runs added for the analysis of the shells (methods run: r²SCAN) used 11 vCPU-minutes.", "Of these, the runs added for the analysis of the band edges (methods run: r²SCAN) used 9.6 vCPU-minutes.", "A calculation may also rest on runs that weren't added for it."]}}